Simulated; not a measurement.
{"step": "ZrCpCl3* + AlI3* → ZrCpCl2* + AlClI3*", "abbreviations": {"Cp": "cyclopentadienyl, C5H5"}, "face": "D0₂₃-ZrAl₃(110)", "about": "Part of a network of reactions for the thermal atomic layer deposition of ZrAl3 on itself. The slab was cut from the crystal at rev-vdW-DF2's lattice (a = 4.007, c = 17.296 Å), and is 8.6 Å thick, with its lowest 57% of atoms held and Al outermost. In rev-vdW-DF2 it had the lowest surface energy of 26 endings of 5 low-index faces that aren't polar, each in its smallest cell, at chemical potentials midway between those of the film's equilibria with its two neighbouring solids. In rev-vdW-DF2's tests of this slab with Cl, CO and an adatom, a finer k-mesh than the energies' moved an energy of adsorption by up to 0.03 eV (1.9%), a wider cell (where the site was the same) by 0.01 eV (0.7%), and more held layers by 0.05 eV (3.6%), where the percentages are of those energies' mean size. The film is taken to be this form of the crystal, though it may grow in another, or be amorphous.", "method": "Plane-wave PAW DFT in our DFT code. rev-vdW-DF2 made the structures and vibrations, from starts that learned potentials proposed, and r²SCAN+rVV10, optB88-vdW and RPBE are single points on those structures. optB88-vdW is close kin to rev-vdW-DF2, so their agreement shows little, and RPBE has no dispersion, so it binds large fragments too weakly. A star marks what is adsorbed. Each fragment is alone in its cell on a clean face, where a film that grows is crowded and rough. Energies are electronic, with no zero-point energy unless they say so. The slab is Al110Zr30, with its lowest 80 atoms held, in a cell of 2.45 nm² by 27.5 Å, with a dipole correction. Its k-mesh is 2×2 shifted for structures and 2×2 shifted for energies, which are extrapolated from a Gaussian smearing of 0.2 eV. Each energy had a search for lower electronic states. rev-vdW-DF2's also tested for a magnet, and the other methods have spin only where it found one. Wavenumbers are with the slab held still, so by the reduced mass the stretch of a bond to one of its atoms is too low, by up to about half where that atom is much the lighter. Reactants and products are each at their lowest found, and apart, from runs that aren't among those timed here. For a metal complex that any cycle doses, a whole silane, H2, O2, O3 and N2O, that is only among the forms in which it lands from the gas. Atoms count as bonded within 1.22 times the sum of their covalent radii plus 0.1 Å, and hollows of different stacking aren't told apart.", "search": "The learned potential PET-MAD began 18 scans and 40 guesses with the bonds half made, and refined the lowest, which it also tried at 24 other places. Another learned potential climbed from 32 copies of the lowest tops. DFT tried 1 of the lowest paths, and a lower one may exist. Moves between sites and conformers are taken to be faster than the step. One calculator jumped between all these structures, which is the likely cause of any warning on its trajectory's energy.", "known_errors": ["Against 15 barriers of small molecules on Ru, Rh, Ir and NiAl, derived from measurements (three are those of functionals that match molecular beams, one of them RPBE), the mean absolute error was 0.41 eV (46% of the mean size) in rev-vdW-DF2, 0.50 (55%) in r²SCAN+rVV10, 0.35 (39%) in optB88-vdW and 0.16 (18%) in RPBE. On average rev-vdW-DF2 put the 7 from the gas 0.56 eV (77%) too low, the 5 splittings on the surface 0.29 eV (31%) too low and the 3 recombinations 0.28 eV (22%) too high. In rev-vdW-DF2, 29 differences between them of over 0.2 eV (0.87 on average) were 58% off, and 86% had the right sign. So rev-vdW-DF2 missed our pass mark (0.2 eV and 25%, with differences under 50% off and 85% right in sign). RPBE met it. Trends between faces are barely tested. No measured case had a halogen, a precursor or a large ligand, or was on Mo or a silicide.", "In all 26 whole reactions that were checked against tabulated enthalpies (of metal halides, carbonyls and RuO₄), all four methods put the way from the gaseous precursor to the film too far uphill, by a mean 1.6 to 1.9 eV a molecule (47% to 57% of the mean size). Their spread doesn't show this error, and how it's shared among the steps is unknown.", "A random 162 steps were searched again on PET-MAD alone, about three times as hard and from another seed. In rev-vdW-DF2 its top was over 0.1 eV lower (about 14% of a typical barrier) in 24, and that much higher in 11. Only 10 of the lower ones were converged saddles that lead to the products, and those were at most 0.5 eV lower.", "As a test of the program alone, VASP made r²SCAN+rVV10 single points on the same structures for 1099 steps of smaller fragments without spin. Its barriers differed from our DFT code's by a mean 0.004 eV (0.6% of their mean size), and by at most 0.03."], "outcome": "The top is a saddle that was converged on DFT's forces, with a negative curvature along its mode. DFT relaxations from its two sides gave the structures before and after it. Those could stop at 0.05 eV/Å, so either may be a shelf and no true minimum. The saddle's mode hardly changes the reacting Zr–Cl or Cl–Al distance, so it's mainly another motion, such as a turn, a slide or an approach to the slab.", "top_above_the_reactants_eV": {"rev-vdW-DF2": 0.38, "r²SCAN+rVV10": 0.4, "optB88-vdW": 0.38, "RPBE": 0.65, "range": "0.27 eV, 60% of their mean size (0.02 eV without RPBE)"}, "reaction_energy_eV": {"rev-vdW-DF2": 0.61, "r²SCAN+rVV10": 0.58, "optB88-vdW": 0.5, "RPBE": 0.28, "range": "0.33 eV, 67% of their mean size (0.11 eV without RPBE)", "signs": "agree"}, "rates": {"about": "By transition-state theory, at kT/h over the highest in free energy of the top and the two sides, with no tunnelling, diffusion or count of equivalent paths. Where two fragments meet, a constant is per site, and is to be multiplied by both coverages. The adsorbate's atoms vibrate harmonically on a rigid slab, with imaginary modes and those under 50 cm⁻¹ raised to that, which understates the entropy of what is loosely bound.", "°C": [200, 300, 400], "forward": {"rev-vdW-DF2_zero_point_change_to_the_top_eV": 0.0, "rev-vdW-DF2_prefactor_over_the_top_at_300_°C_per_s": "8.0e+11", "log10_rate_constant_per_s": {"rev-vdW-DF2": [6.9, 8.1, 8.9], "r²SCAN+rVV10": [7.2, 8.3, 8.9], "optB88-vdW": [7.8, 8.5, 9.0], "RPBE": [5.0, 6.2, 7.0], "range": [2.8, 2.3, 2.0], "range_without_RPBE": [0.9, 0.4, 0.1]}}, "backward": {"rev-vdW-DF2_zero_point_change_to_the_top_eV": 0.0, "rev-vdW-DF2_prefactor_over_the_top_at_300_°C_per_s": "3.3e+11", "log10_rate_constant_per_s": {"rev-vdW-DF2": [13.0, 13.1, 13.1], "r²SCAN+rVV10": [13.0, 13.1, 12.9], "optB88-vdW": [12.8, 12.6, 12.4], "RPBE": [7.6, 8.3, 8.8], "range": [5.4, 4.8, 4.3], "range_without_RPBE": [0.2, 0.5, 0.7]}}}, "in_rev-vdW-DF2": {"apart": {"ZrCpCl3*": "Zr to 4 Al and 1 Zr; Cl to 1 Al (×3)", "AlI3*": "Al to 4 Al and 1 Zr; I to 1 Al (×3)", "AlClI3*": "I to 1 Al (×3)", "ZrCpCl2*": "Zr to 5 Al; Cl to 1 Al (×2)"}, "along_the_path": {"before": {"eV_against_the_top_on_the_structures_mesh": 0.0, "parting_Zr1–Cl12_Å": 2.67, "forming_Cl12–Al15_Å": 3.25, "bonded": "Zr to 5 Al; Cl to 1 Al (×3); Al to 3 Al and 1 Zr; I to 1 Al (×3)"}, "top": {"eV_against_the_top_on_the_structures_mesh": 0.0, "parting_Zr1–Cl12_Å": 2.68, "forming_Cl12–Al15_Å": 3.25, "bonded": "Zr to 5 Al; Cl to 1 Al (×3); Al to 3 Al and 1 Zr; I to 1 Al (×2); I to 2 Al"}, "after": {"eV_against_the_top_on_the_structures_mesh": -0.13, "parting_Zr1–Cl12_Å": 3.76, "forming_Cl12–Al15_Å": 2.26, "bonded": "Zr to 5 Al; Cl to 1 Al (×3); Al to 4 Al and 1 Zr; I to 1 Al (×2); I to 2 Al"}}, "at_the_top": {"bonds_to_the_slab_Å": {"Zr1–Al(s)": [3.02, 3.1, 3.18, 3.34, 3.42], "Cl12–Al(s)": [2.27], "Cl13–Al(s)": [2.34], "Cl14–Al(s)": [2.31], "Al15–Al(s)": [2.78, 2.9, 3.14], "Al15–Zr(s)": [2.79], "I16–Al(s)": [2.83], "I17–Al(s)": [2.93], "I18–Al(s)": [2.85, 3.15]}, "own_bonds_Å": {"Zr1–C2": 2.51, "Zr1–C4": 2.5, "C2–C4": 1.42, "Zr1–C6": 2.56, "C4–C6": 1.43, "Zr1–C8": 2.58, "C6–C8": 1.41, "Zr1–C10": 2.54, "C2–C10": 1.42, "C8–C10": 1.42, "Zr1–Cl12": 2.68, "Zr1–Cl13": 2.71, "Zr1–Cl14": 2.67, "Al15–I16": 2.82, "Al15–I17": 2.7, "Al15–I18": 2.98}, "bader_charge_e": -2.33, "bader_charges_e": {"Zr1": 1.67, "C2": -0.12, "C4": -0.17, "C6": -0.19, "C8": -0.11, "C10": -0.14, "Cl12": -0.82, "Cl13": -0.8, "Cl14": -0.8, "Al15": 0.86, "I16": -0.68, "I17": -0.69, "I18": -0.65}, "work_function_eV": {"clean": 4.21, "with_it": 4.23}, "d_band_centre_of_the_bonded_atoms_when_clean_eV": 1.24, "largest_move_of_a_slab_atom_Å": 0.21, "wavenumbers_cm-1": "4 26 33 37 42 53 60 62 69 70 75 84 86 92 121 130 145 159 168 177 196 204 233 235 239 257 264 269 295 307 589 593 788 799 807 828 834 896 907 997 1010 1050 1055 1123 1244 1357 1365 1419 1429 3095 3134 3138 3160 3165", "structure_Å": "Zr1 0.00 0.00 1.81; C2 1.14 -0.64 3.96; H3 1.74 0.11 4.46; C4 1.59 -1.54 2.96; H5 2.60 -1.60 2.57; C6 0.49 -2.38 2.61; H7 0.53 -3.28 2.00; C8 -0.63 -1.96 3.36; H9 -1.63 -2.40 3.31; C10 -0.24 -0.87 4.18; H11 -0.89 -0.32 4.86; Cl12 2.05 1.66 2.30; Cl13 -0.91 2.49 2.38; Cl14 -2.65 -0.25 2.03; Al15 5.01 2.51 1.29; I16 5.24 0.11 2.77; I17 4.15 4.65 2.69; I18 7.75 3.13 2.30; Al(s) -0.16 0.51 -1.24; Al(s) 2.21 1.45 0.05; Al(s) -0.40 2.96 0.15; Al(s) -2.55 -0.73 -0.22; Al(s) -0.11 -2.16 -0.29; Zr(s) 4.46 2.49 -1.44; Al(s) 4.60 -0.06 0.02; Al(s) 4.34 5.20 -0.18; Al(s) 6.89 3.74 -0.35; Al(s) 9.25 2.22 -0.31"}}, "notes": ["Whatever has over nine atoms other than H is in a wider cell than the rest. Each energy is taken against its own cell's clean slab.", "Past the top further bonds part, to give ZrCpCl2* + AlClI2* + I*, so the path doesn't end at the equation's products, and any backward rate follows only from detailed balance.", "In rev-vdW-DF2, r²SCAN+rVV10, optB88-vdW the top lies below the reactants or the products, so the barrier is only the rise to the higher of those."], "doubts": ["Some of these results are doubtful; see the notes after them."], "notes_on_the_results": {"doubts": ["On a rigid slab the saddle has no imaginary mode, so its lowest one is left out of the rates."]}, "run_times": ["a search for a fragment's poses with the learned potential PET-MAD (154 atoms): 2,607 s on 16 vCPUs (Intel Xeon).", "a search for a step's saddles with the learned potential PET-MAD (158 atoms): 1,169 s on 16 vCPUs (AMD EPYC).", "rev-vdW-DF2 search for a saddle and its ends in our DFT code, with the learned potential PET-MAD choosing the steps (158 atoms): 3,537 s on 16 vCPUs (AMD EPYC).", "rev-vdW-DF2 relaxation of a slab in our DFT code (140 atoms): 65 s on 16 vCPUs (AMD EPYC).", "rev-vdW-DF2 single point on a slab in our DFT code, with a search for lower electronic states, 3 runs (140 to 158 atoms): 54 to 378 s each on 16 vCPUs (AMD EPYC).", "r²SCAN+rVV10 single point on a slab in our DFT code, with a search for lower electronic states, 2 runs (140 to 158 atoms): 318 to 416 s each on 16 vCPUs (Intel Xeon).", "optB88-vdW single point on a slab in our DFT code, with a search for lower electronic states, 2 runs (140 to 158 atoms): 64 to 87 s each on 16 vCPUs (AMD EPYC, Intel Xeon).", "RPBE single point on a slab in our DFT code, with a search for lower electronic states, 2 runs (140 to 158 atoms): 33 to 127 s each on 16 vCPUs (AMD EPYC, Intel Xeon).", "searches for saddles and their ends with a learned potential, and not DFT (158 atoms): 43 s on one shared H100.", "rev-vdW-DF2 force constants of an adsorbate by finite differences in our DFT code, 3 runs (158 atoms): 1,141 to 1,584 s each on 16 vCPUs (AMD EPYC)."]}